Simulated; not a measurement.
{"formula": "BiInSe3", "space_group": "Cmc2_1", "property": "band gap", "method": {"name": "HSE06, without phonons or spin–orbit coupling, but for the values that name the coupling", "program": "dft", "known_error": "In our tests on 56 compounds of Tl, Pb or Bi, HSE06 without spin–orbit coupling missed the measured gap by 0.5 eV on average, and was usually too wide."}, "notes": ["HSE06's band edges were sought on its k-mesh, at points where the ground state's bands lie at or near their edges, and where its own levels pointed to a narrower gap. So a place that symmetry doesn't fix is usually taken from those bands, and is only rough.", "The change that spin–orbit coupling makes to the gap is from HSE06 made self-consistent with it.", "In our tests on 16 gaps under 4 eV, HSE06 with the coupling was 0.2 eV narrower than measured on average, and it can be 1 eV narrower in an ionic crystal.", "Coordinates of k are in the reciprocal axes of the conventional cell."], "caution": "The crystal's structure or ground state is in some doubt; see the notes after the results.", "values": {"band_gap_eV": 1.49, "gap_type": "indirect", "valence_top_at": "near k = (0.2, 1, 0)", "conduction_bottom_at": "near k = (0, 0.45, 0)", "least_direct_gap_eV": 1.89, "least_direct_gap_at": "near k = (0, 0.45, 0)", "band_gap_with_spin_orbit_eV": 1.15, "least_direct_gap_with_spin_orbit_eV": 1.54}, "measured": ["Measured on InBiSe3 (alloy, R-3m): band gap 0.85 eV (film, optical)."], "structure": {"cell": {"a": 3.973, "b": 20.005, "c": 7.055}, "sites": [["Bi", "4a", 0, 0.1527, 0], ["In", "4a", 0, 0.3497, 0.0138], ["Se", "4a", 0, 0.0824, 0.3436], ["Se", "4a", 0, 0.2397, 0.6437], ["Se", "4a", 0, 0.4256, 0.3335]], "relaxed_in": "r²SCAN+rVV10", "starting_structure": "a calculated one from the Alexandria database"}, "ground_state": {"method": "r²SCAN+rVV10", "program": "dft", "energy_above_hull_meV_per_atom": 24, "band_gap_eV": 1.23, "band_gap_with_spin_orbit_eV": 0.93, "magnetic_order": "none"}, "notes_on_the_results": {"notes": ["The remaining notes are on the crystal's structure and ground state.", "Another structure of this formula, one built by analogy in space group P2_1/m, lies 22 meV per atom below the crystal."]}, "run_times": {"this_property": ["HSE06 single point with band energies, 2 runs (10 atoms): 41 s (36 k-points, bands at 2 k-points) and 68 s (80 k-points, bands at 5 k-points) on 16 vCPUs (AMD EPYC).", "HSE06+SOC single point with band energies (10 atoms, 36 k-points, bands at 2 k-points): 3.6 min on 32 vCPUs (AMD EPYC).", "Together these used 2.4 vCPU-hours."]}}